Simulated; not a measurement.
{"formula": "BiB2O4F", "space_group": "P3_2", "property": "point defect", "of": {"defect": "Pb on Bi's site"}, "method": {"name": "HSE06 supercell at one k-point, with the atoms held where r²SCAN left them after a search in PBEsol, and corrected for its size", "program": "VASP 6.6.1, with our DFT code for the band gap and the permittivities, and pydefect 0.10.1 for the correction", "known_error": "Only two deep acceptors' levels were checked, which were 0.06 and 0.13 eV deeper than measured; it binds localised holes less deeply than our study in r²SCAN, by up to 2 eV in the widest gaps."}, "notes": ["Charges from +1 to −1 were calculated, in a supercell of 72 atoms whose images lie 9.3 Å apart. There, at one mean-value k-point, away from Γ, VASP relaxed nine defect structures with PBEsol, and then, with r²SCAN, the best at each charge that the defect held. A relaxation stops, often at its first step in the second functional, once it is predicted to gain under 4 meV more in the first or 8 meV in the second, and that gain is counted. One that runs out of steps may have up to 50 meV left. The size correction (after Kumagai and Oba) uses a static permittivity of 12.3 to 14.9 by axis.", "Spin–orbit coupling is left out, and could move a level in the 6p shell of Pb by half an eV or more, though hardly one in its 6s shell.", "Only the nearest neighbours are listed, so longer bonds may be left out.", "In such a compound of Bi, HSE06's gap may be too wide as well as too narrow, and the levels' depths err with it.", "The remaining notes are on the crystal's structure and ground state.", "With spin–orbit coupling a gap in r²SCAN is usually too narrow, so it needn't be nearer the real one than the gap without."], "caution": "Some of these results are doubtful; see the notes after them.", "values": {"host_band_gap_eV": 5.95, "stable_charges": [1, -1], "further_charges_may_be_stable": true, "transition_levels": [{"charges": "+1/-1", "above_valence_band_eV": 1.3, "below_conduction_band_eV": 4.65}]}, "structure": {"cell": {"a": 6.722, "c": 6.47}, "sites": [["Bi", "3a", 0.0393, 0.4331, 0], ["B", "3a", 0.017, 0.3965, 0.4506], ["B", "3a", 0.0237, 0.9035, 0.0018], ["O", "3a", 0.0375, 0.0946, 0.886], ["O", "3a", 0.149, 0.5914, 0.3149], ["O", "3a", 0.1529, 0.3528, 0.6007], ["O", "3a", 0.3108, 0.1089, 0.6404], ["F", "3a", 0.5763, 0.1445, 0.9025]], "relaxed_in": "r²SCAN", "starting_structure": "a measured one from the Crystallography Open Database"}, "ground_state": {"method": "r²SCAN", "program": "our DFT code", "energy_above_hull_meV_per_atom": 0, "magnetic_order": "none"}, "notes_on_the_results": {"notes": ["VASP then ran HSE06 on four of the defect's structures and on the perfect cell, with the atoms held. Those are the states that were stable in r²SCAN or might become so, and the hybrid hasn't tested any other charge. The valence-band top is the perfect cell's highest level, moved by r²SCAN's step from its k-point to the true top, and the gap of 6.0 eV is HSE06's by our DFT code. These values leave out spin–orbit coupling, which narrows the ground state's gap by 0.91 eV.", "As the Fermi level rises through the gap, the defect's charge goes from +1 to −1. (+1/−1) lies 1.30 eV above the valence-band top and 4.65 eV below the conduction-band bottom. It takes more than one electron at once, but there the charge 0 lies 0.05 eV higher, so near that a negative U isn't shown.", "Counting from the valence-band top, the study from r²SCAN's energies, in the same gap, has (+1/0) unsettled at 1.26 eV; (0/−1) at 1.50 eV. That study's energy at a charge of 0 isn't plain r²SCAN's, whose self-interaction tends to spread a carrier. The trapped hole's energy is taken from its orbital, as calculated in the same structure without that carrier.", "At a charge of −1, it has 7 O at 2.39 to 2.89 Å and 1 F at 2.68 Å, where Bi had 7 O at 2.19 to 2.90 Å and 1 F at 2.79 Å. At a charge of +1, it has 1 F at 2.03 Å and 5 O at 2.15 to 2.42 Å, where Bi had 5 O at 2.19 to 2.47 Å, and one F atom has moved 0.9 Å towards the defect's site.", "With self-interaction taken out, the study in r²SCAN traps a hole 1.50 eV from the valence-band top, at a charge of 0. Methods can differ by half an eV or more on such a carrier, even on one structure.", "The remaining notes are on the crystal's structure and ground state.", "Without spin–orbit coupling, a wide gap in r²SCAN of an oxide of Bi is typically within about 10% of the measured edge of absorption."]}, "run_times": {"this_property": ["Our DFT code, r²SCAN single point (24 atoms, 4×4×4 k-mesh): 18 s on 4 vCPUs (AMD EPYC).", "Our DFT code, HSE06 single point with band energies (24 atoms, 3×3×3 k-mesh, bands at 4 k-points): 93 s on 16 vCPUs (AMD EPYC).", "Our DFT code, r²SCAN single point with band energies (24 atoms, 96 k-points, bands at 4 k-points): 23 s on 4 vCPUs (AMD EPYC).", "Our DFT code, r²SCAN DFPT Γ-point phonons, permittivity and Born charges with their ground state (24 atoms, 4×4×4 k-mesh, further k-points of its own for the field's response): 48 s on 16 vCPUs (AMD EPYC).", "pydefect, finite-size charge corrections, 19 runs: 2 to 6 s each on 4 vCPUs (AMD EPYC), summing to 55 s.", "Its runs, timed or not, include those on the perfect crystal, and the semilocal search for the defect's structures."]}}